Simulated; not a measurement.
{"formula": "RuSbO4", "space_group": "I4_1md", "property": "refractive index and optical absorption", "method": {"name": "r²SCAN by independent particles, moved to HSE06's gap, without excitons, local fields, phonons or spin–orbit coupling", "program": "dft", "known_error": "We have no test on magnets, and in our tests on 54 other crystals with direct gaps over 1.2 eV, it missed the refractive index measured below the gap by 3% on average."}, "notes": ["Spin–orbit coupling, which is left out, may change the gap and this spectrum.", "The onsets share the error of HSE06's gap. In our one test on a magnet of a 4d or 5d metal HSE06's gap was about 2 eV wider than the measured one, and in 44 magnetic insulators of 3d metals it missed by 0.7 eV on average.", "Coordinates of k are in the reciprocal axes of the conventional cell.", "The remaining notes are on the crystal's structure and ground state.", "The magnetic orders were compared without spin–orbit coupling, which is strong on Ru, and can change which is lowest.", "r²SCAN can choose the wrong magnetic order, or give one to a crystal that really has none."], "caution": "Some of these results are doubtful; see the notes after them.", "values": {"refractive_index_at_long_wavelengths": 2.62, "electronic_permittivity": 6.87, "refractive_index_at_589_nm": 2.93, "refractive_index_at_589_nm_by_polarisation": {"across c": 2.86, "along c": 3.07}, "birefringence_at_long_wavelengths": 0.117, "birefringence_at_589_nm": 0.216, "abbe_number": null, "onset_of_direct_absorption_at_1_per_μm_eV": 1.93, "onset_above_band_gap_eV": 0.56, "onset_of_direct_absorption_at_10_per_μm_eV": 2.48, "direct_absorption_at_589_nm_per_μm": 6.8, "efficiency_of_an_ideal_solar_cell_0.5_μm_thick_by_direct_absorption_percent": 15.7}, "structure": {"cell": {"a": 6.551, "c": 6.303}, "sites": [["Ru", "4a", 0, 0, 0], ["Sb", "4a", 0, 0, 0.4913], ["O", "8b", 0, 0.1923, 0.7377], ["O", "8b", 0, 0.1953, 0.248]], "relaxed_in": "r²SCAN", "starting_structure": "a calculated one from the Alexandria database"}, "ground_state": {"method": "r²SCAN", "program": "dft", "energy_above_hull_meV_per_atom": 0, "magnetic_order": "antiferromagnetic"}, "notes_on_the_results": {"notes": ["Every transition is moved up by 1.07 eV, which makes the least direct gap 1.92 eV, as in HSE06. The band gap in HSE06 is 1.38 eV, and without phonons nothing is absorbed between the two.", "The transition across r²SCAN's least direct gap, at the zone-boundary point k = (0.5, 0.5, 0), is weak: its Kane energy 2|p|²/m is 0.02 eV, as a mean over polarisations (0.04 across c and 0.00 along c). No transition at that point up to 3.0 eV higher has a mean Kane energy of 1 eV.", "The polarisations' onsets lie close together: their spread, from where one reaches 1 per μm to where all do, is 0.07 eV.", "Up to 9 eV, the mean ε₂, smoothed, has 5 peaks, of which the lowest in energy and the most prominent are 1.7 at 2.1 eV, 8.2 at 2.6 eV, 4.3 at 4.1 eV and 6.7 at 7.7 eV.", "Light of 589 nm lies above the direct gap, so the index there is the real part of a complex one, which we haven't tested and which can change fast with the wavelength. The mean index rises by 0.7008 from 656 to 486 nm, for an Abbe number of 2.7, which doesn't count, since the crystal absorbs at or near those wavelengths.", "Sunlight (AM1.5G) offers 33.8 mA/cm² above the band gap of 1.38 eV, of which a film 500 nm thick on a mirror, with no reflection at its front, absorbs 16.0 by direct transitions. With only the radiative loss of a perfect absorber with that gap, a film's efficiency would be 15.7%. With so indirect a gap a real film also absorbs with a phonon's help, as silicon does, and could be far more efficient. That is as uncertain as the absorption near the edge.", "The shift exceeds the gap that it corrects, so the strength of the absorption near the edge is uncertain. Where that absorption is strong, the index is uncertain too, even at long wavelengths. In a magnet one shift for all transitions is crude, and those within an ion's own shell, which colour many such crystals, are missing. If p, d or f levels of Sb form a band edge, spin–orbit coupling mixes them, which can brighten a weak or forbidden transition, though not one that parity forbids.", "HSE06 can hold up moments and open a false gap in a compound of a 4d or 5d metal that is really a metal, as many ruthenates and molybdates are.", "The remaining notes are on the crystal's structure and ground state.", "Without a U, the gap in r²SCAN of a compound with moments on an open d shell can be several times too narrow."]}, "run_times": {"this_property": ["HSE06 single point with band energies (12 atoms, 4×4×4 k-mesh, bands at 1 k-point, spin-polarised): 42 s on 16 vCPUs (AMD EPYC).", "r²SCAN single point with independent-particle optics, 2 runs (12 atoms, 256 k-points, spin-polarised): 80 s (1 k-point for the optics, 26 empty bands) and 7.6 min (42 empty bands) on 4 vCPUs (AMD EPYC).", "Together these used 47 vCPU-minutes."]}}